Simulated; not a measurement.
{"formula": "NH4Zr2(PO4)3", "space_group": "R3c", "property": "orbital make-up of the electronic states", "method": {"name": "r²SCAN, with Löwdin's projections of the states", "program": "our DFT code", "known_error": "In our tests on 61 crystals, our DFT code and VASP agreed within 0.05 eV on a centre and 1 point on a share nine times in ten, but another choice of orbitals often changes a share by 10 to 60% of itself, and typically moves a centre by 0.1 eV, or by 0.3 for an early metal's d and 0.7 for a metal's p."}, "notes": ["Our DFT code projects the states on free atoms' orbitals, made orthogonal by Löwdin's method, and our own script averages over energy, so counts and shares are approximate.", "A shell's centre is the mean energy of the middle 80% of its filled states, over all its element's atoms, and its marks are the means around their 10% and 90% points. Its count includes its share of the bonds, so a formally empty shell has one too.", "What a shell has below the lowest energy that is counted, as in the 2s bands of N, O and F, is left out, so its count can be short.", "Energies are from the valence-band top, and states are counted down to −12 eV. A shell may have gaps between its marks, so its centre is a mean and needn't be a level. Weight in a distant band can pull a mark far out, and the centre too.", "The shares of the highest filled and the lowest empty state are means over any states that are degenerate with them. Those within 0.3 eV can differ, since a flatter band nearby can outweigh that state.", "The rest of the states lies in shells that aren't named, such as most elements' outer s, or in no orbital, as between the atoms. Most metals' empty p shells aren't projected on, so their neighbours' counts and shares take in part of that weight.", "The remaining notes are on the crystal's structure and ground state.", "The gap in r²SCAN is typically 20 to 30% too narrow, by our tests."], "structure": {"cell": {"a": 8.699, "c": 24.549}, "sites": [["N", "6a", 0, 0, 0.001], ["H", "6a", 0, 0, 0.0425], ["H", "18b", 0.0662, 0.1266, 0.4862], ["Zr", "6a", 0, 0, 0.1561], ["Zr", "6a", 0, 0, 0.3536], ["P", "18b", 0.0026, 0.2863, 0.2542], ["O", "18b", 0.026, 0.2029, 0.9047], ["O", "18b", 0.057, 0.2147, 0.2055], ["O", "18b", 0.16, 0.4664, 0.2705], ["O", "18b", 0.1723, 0.4523, 0.9702]], "relaxed_in": "r²SCAN", "starting_structure": "a calculated one from the Materials Project"}, "values": {"filled_shells": {"N 2p": {"electrons_per_atom": 4.2, "centre_eV": -7.4, "lower_mark_eV": -7.7, "upper_mark_eV": -6.6}, "H 1s": {"electrons_per_atom": 0.4, "centre_eV": -7.41, "lower_mark_eV": -7.8, "upper_mark_eV": -7.1}, "Zr 4d": {"electrons_per_atom": 1.7, "centre_eV": -3.89, "lower_mark_eV": -7.3, "upper_mark_eV": -1.1}, "P 3p": {"electrons_per_atom": 1.0, "centre_eV": -4.97, "lower_mark_eV": -6.0, "upper_mark_eV": -2.4}, "O 2p": {"electrons_per_atom": 5.0, "centre_eV": -2.63, "lower_mark_eV": -6.1, "upper_mark_eV": -0.4}}, "shares_within_0.3_eV_of_the_valence_band_top_percent": {"O 2p": 98, "the rest": 1}, "shares_within_0.3_eV_of_the_conduction_band_bottom_percent": {"Zr 4d": 79, "O 2p": 10, "P 3p": 5, "H 1s": 1, "the rest": 6}, "shares_of_the_highest_filled_state_percent": {"O 2p": 99, "the rest": 1}, "shares_of_the_lowest_empty_state_percent": {"Zr 4d": 77, "O 2p": 7, "P 3p": 7, "H 1s": 3, "the rest": 6}}, "ground_state": {"method": "r²SCAN", "program": "our DFT code", "energy_above_hull_meV_per_atom": 0, "magnetic_order": "none"}, "run_times": {"this_property": ["Our DFT code, r²SCAN single point with density of states (44 atoms, 4×4×4 k-mesh, 8×8×8 k-mesh for the density of states): 3.6 min on 16 vCPUs (Intel Xeon)."]}}